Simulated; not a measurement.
{"formula": "LaY2Ni9", "space_group": "R-3m", "property": "relaxed structure and formation energy", "method": {"name": "r²SCAN", "program": "dft", "known_error": "On magnetic metals in our tests, it missed measured formation enthalpies by 0.08 eV per atom and volumes by 2% on average. Its competing phases and elements may have used one too. Put on one zero, their energies agreed within 0.13 meV per atom in nine of ten, but about one magnetic run in fifty ended in another state."}, "notes": ["A learned potential took the relaxation's first steps, and DFT finished it. No distortion of lower symmetry was looked for, except any that an order of spins or orbitals brings, so the crystal may be unstable against one.", "The hull is built from a list of measured and predicted phases of these elements, in the same method. Most of those were relaxed by a learned potential and then loosely by DFT, which in a few left the potential's cell as it was.", "In our tests the cohesive energies of 22 transition metals missed by 0.4 eV per atom on average, and a compound carries its elements' errors in proportion.", "The states at the Fermi level are averaged over about 0.1 eV.", "A label such as Ni1 counts that element's sites, in the structure's order.", "Our list of phases has no other structure of this formula, so none was compared."], "caution": "Some of these results are doubtful; see the notes after them.", "structure": {"cell": {"a": 4.987, "c": 24.167}, "sites": [["La", "3a", 0, 0, 0], ["Y", "6c", 0, 0, 0.1398], ["Ni", "3b", 0, 0, 0.5], ["Ni", "6c", 0, 0, 0.333], ["Ni", "18h", 0.1661, 0.8339, 0.2505]], "relaxed_in": "r²SCAN", "before_relaxation": {"source": "a calculated one from the Open Quantum Materials Database", "space_group": "R-3m", "cell": {"a": 5.003, "c": 24.406}, "sites": [["La", "3a", 0, 0, 0], ["Y", "6c", 0, 0, 0.1397], ["Ni", "3b", 0, 0, 0.5], ["Ni", "6c", 0, 0, 0.3328], ["Ni", "18h", 0.1664, 0.8336, 0.2505]]}}, "values": {"formation_energy_eV_per_atom": -0.317, "energy_above_hull_meV_per_atom": 5, "cohesive_energy_eV_per_atom": 4.82, "band_gap_eV": 0.0, "states_at_fermi_level_per_eV_per_atom": 0.81, "unenhanced_sommerfeld_coefficient_mJ_per_K2_per_mol_of_atoms": 1.91, "density_g_per_cm3": 8.09, "volume_Å3_per_atom": 14.46, "magnetic_order": "ferromagnetic", "kind_of_order_is_decided_in_this_method": true, "net_moment_μB_per_formula_unit": 1.65, "dimensions_of_bonding": 3, "is_polar": false, "nearest_neighbours_Å": {"Ni–Ni": 2.46, "Y–Ni": 2.85, "La–Ni": 2.88}, "neighbours": {"La": "18 Ni (6 at 2.88 and 12 at 3.20 Å) and 2 Y at 3.38 Å", "Y": "12 Ni (6 at 2.85, 3 at 2.95 and 3 at 3.04 Å), 3 Y at 3.16 Å and 1 La at 3.38 Å", "Ni1": "6 Ni at 2.49 Å and 6 Y at 2.95 Å [icosahedron]", "Ni2": "9 Ni (3 at 2.46, 3 at 2.47 and 3 at 2.88 Å) and 3 La at 2.88 Å", "Ni3": "7 Ni at 2.46 to 2.50 Å, 3 Y (2 at 2.85 and 1 at 3.04 Å) and 2 La at 3.20 Å [icosahedron]"}, "lowest_mixture_of_other_formulas": [{"formula": "Y2Ni7", "space_group": "R-3m", "share_of_atoms": 0.536, "formation_energy_eV_per_atom": -0.335, "structure_is_from": "the Materials Project"}, {"formula": "La7Ni16", "space_group": "I-42m", "share_of_atoms": 0.274, "formation_energy_eV_per_atom": -0.278, "structure_is_from": "the Materials Project"}, {"formula": "YNi3", "space_group": "R-3m", "share_of_atoms": 0.191, "formation_energy_eV_per_atom": -0.349, "structure_is_from": "the Materials Project"}], "energy_above_that_mixture_meV_per_atom": 5}, "notes_on_the_results": {"notes": ["The formation energy is relative to double hcp La, hcp Y (ferromagnetic in r²SCAN, unlike the real metal; the moments lower it by about 40 meV per atom) and ferromagnetic fcc Ni.", "The relaxed crystal is itself among the listed phases, one from Alexandria.", "DFT often gives a metal weak moments that the real one lacks, so this one's may not be real."]}, "run_times": {"relaxation_and_ground_state": ["r²SCAN single point, 8 runs (12 atoms): from 10 s (256 k-points, light settings) to 36 s (256 k-points, spin-polarised, light settings) on 4 vCPUs (AMD EPYC), summing to 2.7 min.", "r²SCAN single point, 2 runs (12 atoms, spin-polarised): 13 s (500 k-points) and 26 s (256 k-points, light settings) on 16 vCPUs (AMD EPYC).", "r²SCAN relaxation, 2 runs (12 atoms, 256 k-points, 5 steps): 9 s and 17 s (spin-polarised) on 16 vCPUs (AMD EPYC).", "r²SCAN single point with band energies (12 atoms, 500 k-points, bands at 150 k-points, spin-polarised): 19 s on 16 vCPUs (AMD EPYC).", "Together these used 33 vCPU-minutes."]}}